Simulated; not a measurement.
{"formula": "LaYTe6", "space_group": "Amm2", "property": "optical response and colour of a metal", "method": {"name": "r²SCAN+rVV10", "program": "dft", "known_error": "In our tests on 21 metals, its reflectance near 633 nm missed the measured one by 4 percentage points in the median, but by 19 to 28 in copper, TiN and AuAl₂, and in an earlier test by 38 in VN."}, "notes": ["The spectrum is that of independent particles, without local fields or spin–orbit coupling. The free electrons' damping isn't calculated, but taken as 0.1 eV. The transitions between bands are smeared by 0.1 eV, and their lifetimes, which would smooth peaks and dips, are left out.", "Local fields would change ε most for light polarised perpendicular to its layers. r²SCAN+rVV10 misplaces the f levels of La, so the transitions from or to them are unreliable.", "The lowest plasmon is taken as the first energy at which ε₁ rises through zero with an ε₂ under 2, or under 5 if that zero is sharp. The strongest peak of energy loss can lie far higher. Over 8 eV ε₁ often grazes zero, so the plasmon can be many eV wide, and another zero could have counted. Its energy hasn't been tested against measurement."], "structure": {"cell": {"a": 4.396, "b": 4.331, "c": 26.181}, "sites": [["La", "2a", 0, 0, 0], ["Y", "2b", 0.5, 0, 0.3389], ["Te", "2a", 0, 0, 0.2431], ["Te", "2a", 0, 0, 0.6002], ["Te", "2a", 0, 0, 0.8724], ["Te", "2b", 0.5, 0, 0.0999], ["Te", "2b", 0.5, 0, 0.4617], ["Te", "2b", 0.5, 0, 0.7432]], "relaxed_in": "r²SCAN+rVV10", "starting_structure": "a calculated one from the Alexandria database"}, "values": {"unscreened_plasma_energy_of_free_electrons_eV": 5.82, "least_unscreened_plasma_energy_over_polarisations_eV": 0.61, "polarisation_of_plasmon_and_onset": "along a", "lowest_plasmon_eV": 15.9, "interband_onset_eV": null, "reflectance_percent": {"450 nm": 31, "550 nm": 45, "633 nm": 63, "650 nm": 64}, "permittivity_at_633_nm": {"ε1": -2.6, "ε2": 2.9}, "dip_in_reflectance": {"wavelength_nm": 470, "reflectance_percent": 29}, "interband_ε2": {"0.5 eV": 34, "0.75 eV": 30, "1 eV": 11, "1.25 eV": 5.5, "1.5 eV": 3.5, "2 eV": 2.4, "3 eV": 6.4, "5 eV": 9.2}, "plasmonic_quality_−ε1/ε2_at_633_nm": 0.9, "colour_CIELAB": {"L*": 74, "a*": 15, "b*": 18, "C*": 24}, "sunlight_absorbed_by_an_opaque_piece_percent": 42, "daylight_through_a_10_nm_film_percent": 57, "width_of_hyperbolic_range_eV": 1.95, "absorption_of_a_small_sphere_in_water_um2_per_um3": {"400 to 700 nm": 24, "700 to 1350 nm": 1.9}, "mean_interband_ε2_from_800_to_2500_nm": 16}, "ground_state": {"method": "r²SCAN+rVV10", "program": "dft", "energy_above_hull_meV_per_atom": 7, "magnetic_order": "none"}, "notes_on_the_results": {"notes": ["A reflectance is a flat surface's at normal incidence, and the colour is that of its mirror reflection in daylight. They and ε are means over polarisations. The film is free-standing, and the sunlight is AM1.5G. The sphere is far smaller than the wavelength, and a value for a range is a mean over photon energy. The dip is the lowest clear local minimum from 390 to 750 nm, and its place is only rough.", "The crystal is so anisotropic that the film is calculated from the whole tensor of ε, and not from its mean. The film's value is the daylight that passes through flat grains which are much wider than the wavelength, averaged over all their orientations, for unpolarised light that falls face on. A single crystal 10 nm thick would pass 48 to 66%, depending on its orientation. A film whose grains are far smaller than its thickness would pass 57%, by Bruggeman's effective medium. We haven't tested either model of the grains against a measured film, and grains of a size between them can give a value outside both.", "The free electrons' plasma energy is 5.82 eV (7.2 along a, 7.0 along b and 0.6 along c). The plasmon is given for light polarised along a, where the crystal conducts best. That polarisation's ε₁ first rises through zero at 2.46 eV, but with an ε₂ of 4.7 that is too damped to count as a plasmon. With such a loss a zero counts only if its width is under a fifth of its energy, and this one's width is 1.04 eV. The lowest zero that is sharp, or has little loss, is the plasmon at 15.90 eV.", "Up to 8 eV, the mean ε₂ of the transitions between bands has local peaks of 35 at 0.6 eV and 11 at 4.5 eV. For light polarised along a, the ε₂ of the transitions between bands is already over 1 at 0.3 eV, the lowest energy that is looked at, so no onset is given. A clear window, in which it stays under 1 just above the plasmon, is looked for only where the plasmon lies under 5 eV.", "At 633 nm, by axis, ε is −8.9 + 3.3i along a, −8.6 + 3.4i along b and 9.6 + 1.9i along c. Depending on the polarisation, it reflects 81% along a, 80% along b and 27% along c, a contrast of 54 points.", "Between 0.5 and 5 eV, a small sphere of it in water absorbs with its most prominent peak at 2.23 eV, where its cross-section for each volume is 54 μm² per μm³ and ε is −3.4 + 3.0i for the polarisation that absorbs most. The sphere's plasmon needs ε₁ near −3.5 and a small ε₂.", "From 0.3 eV, the lowest energy that is looked at, to 2.25 eV the crystal is hyperbolic: ε₁ is negative for one polarisation and positive for another, and in both larger in size than ε₂. The loss matters least at 1.52 eV, where ε is −22 + 5.6i along a, −21 + 5.7i along b and 9.0 + 1.7i along c. Its upper end is set by the negative ε₁, and just beyond it ε is −3.0 + 3.1i along a."]}, "run_times": {"this_property": ["r²SCAN+rVV10 single point with independent-particle optics (8 atoms, 240 k-points, 147 bands, k·p interpolation between the k-points): 5.6 min on 4 vCPUs (AMD EPYC)."]}}